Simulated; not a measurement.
{"formula": "TmTl3", "space_group": "Pm-3m", "property": "Bader charges", "method": {"name": "r²SCAN, with Bader's analysis of the density", "program": "our DFT code", "known_error": "In our tests on ten compounds of lanthanides with 4f in the core, our DFT code's charge on the lanthanide was 0.03 to 0.08 e higher than VASP's, and no other element's differed by more."}, "notes": ["A Bader charge is not an oxidation state: in a salt it's usually smaller, and in an alloy it also counts how the atoms share the space.", "Our own script averages the atoms' charges, and gives any maximum of the density on a bond between two like atoms of a non-metal or metalloid to those atoms.", "Electrons between the atoms, as in an electride, count as an atom's unless the density has a maximum there.", "The values leave out spin–orbit coupling.", "The remaining notes are on the crystal's structure and ground state.", "Tm is calculated as trivalent, with its 4f electrons held in the core, so their moment and levels are left out. Its PAW file is pslibrary's, regenerated with an added f projector that was set by agreement with VASP.", "The ground state's values with spin–orbit coupling are our DFT code's without it, plus the changes that VASP finds in r²SCAN, since our DFT code can't add it with our PAW files that hold 4f electrons in the core."], "values": {"mean_charges_e": {"Tm": 1.49, "Tl": -0.5}, "mean_basin_volumes_Å3": {"Tm": 18.2, "Tl": 28.4}}, "structure": {"cell": {"a": 4.696}, "sites": [["Tm", "1a", 0, 0, 0], ["Tl", "3c", 0, 0.5, 0.5]], "relaxed_in": "r²SCAN", "starting_structure": "a measured one from the Crystallography Open Database"}, "ground_state": {"method": "r²SCAN", "program": "our DFT code", "energy_above_hull_meV_per_atom": 0, "magnetic_order_without_4f_moments": "none"}, "run_times": {"this_property": ["Our DFT code, r²SCAN single point with Bader charges (4 atoms, 2,048 k-points): 7 s on 4 vCPUs (AMD EPYC)."]}}